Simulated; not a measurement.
{"formula": "NaNdS2", "space_group": "R-3m", "property": "surface energy and band edges", "of": {"face": "(1 0 -1 1)", "termination": "half a plane of Na, with S at 0.86 Å beneath it as cut"}, "method": {"name": "r²SCAN on a slab, with HSE06 for the band edges that are marked so", "program": "our DFT code", "known_error": "In our tests on ten faces, ionisation energies were on average 0.4 eV off in HSE06 and 0.8 in r²SCAN, and up to 1.1 and 1.7 too low (MgO), and seven faces' affinities 0.3 and 0.4 eV off on average, and up to 0.9 and 1.2; the surface energy is untested."}, "notes": ["The band edges are the crystal's own, and leave out the face's states in the gap.", "The cut leaves half of one plane on each side, and a face that ends in a whole plane can have very different values.", "The cut breaks 10.8 Na–S (2.96 Å) and 7.2 Nd–S (2.85 Å) bonds per nm², for the two new faces together.", "The band edges leave out the 4f levels of Nd, which may really lie in the gap and set the ionisation energy or the affinity.", "The slab is bare and stoichiometric. A learned potential (PET-OMat) chose its cut and starting positions, from which r²SCAN relaxed it, with its middle held. A reconstruction may have been missed.", "The remaining notes are on the crystal's structure and ground state.", "Nd is calculated as trivalent, with its 4f electrons held in the core, so their moment and levels are left out. Its PAW file is pslibrary's, regenerated with an added f projector that was set by agreement with VASP.", "The gap in r²SCAN is usually too narrow, but the 4f levels that are left out, above all Pr's and Tb's, can really lie inside a wide gap, and make the real one narrower still."], "caution": "The crystal's structure or ground state is in some doubt; see the notes after the results.", "structure": {"cell": {"a": 4.123, "c": 19.941}, "sites": [["Na", "3a", 0, 0, 0], ["Nd", "3b", 0, 0, 0.5], ["S", "6c", 0, 0, 0.2452]], "relaxed_in": "r²SCAN", "starting_structure": "a calculated one from the Materials Project", "slab": {"atoms": 48, "thickness_A": 21.1, "surface_cell": {"a": 7.06, "b": 8.25, "gamma": 73.0}}}, "values": {"surface_energy_J_per_m2": 0.73, "ionisation_energy_eV": 5.4, "electron_affinity_eV": 2.86, "ionisation_energy_hse06_eV": 5.75, "electron_affinity_hse06_eV": 2.69, "gap_at_face_eV": 2.33, "filled_surface_states_above_valence_top_eV": 0.21, "tensile_surface_stress_averaged_over_directions_N_per_m": -0.1, "outer_atoms_move_out_from_slab_middle_A": {"Na": -0.36}}, "ground_state": {"method": "r²SCAN", "program": "our DFT code", "energy_above_hull_meV_per_atom": 0, "magnetic_order_without_4f_moments": "none"}, "notes_on_the_results": {"notes": ["The remaining notes are on the crystal's structure and ground state.", "Only estimates put some other structures of this formula higher, so one may still be lower. They rest partly on a stored DFT result in VASP's r²SCAN, shifted by a fit to the scale of our DFT code's r²SCAN, and partly on a structure that a learned potential relaxed, and DFT didn't."]}, "run_times": {"this_property": ["The learned potential PET-OMat, first guess at the structure, which DFT may not use (4 atoms): 9 s on 4 vCPUs (AMD EPYC).", "The learned potential PET-OMat, screening and relaxations of candidate slabs, 3 runs (at most 128 atoms): from 21 s (1 face) to 2.5 min (13 faces) on 16 vCPUs (AMD EPYC), summing to 3.5 min.", "Our DFT code, r²SCAN relaxation in a fixed cell, 6 runs (cell with vacuum): from 10 s (24 atoms, 12 k-points, 3 steps) to 61 s (32 atoms, 6 k-points, 4 steps) on 16 vCPUs (Intel Xeon), summing to 2.9 min.", "Our DFT code, r²SCAN single point, 10 runs: from 9 s (4 atoms, 135 k-points) to 47 s (28 atoms, 15 k-points, cell with vacuum) on 4 vCPUs (Intel Xeon), summing to 4.0 min.", "Our DFT code, r²SCAN single point, 2 runs (9 k-points, cell with vacuum): 20 s (32 atoms) and 22 s (48 atoms) on 16 vCPUs (Intel Xeon).", "Our DFT code, r²SCAN single point with band energies, 3 runs (cell with vacuum): from 29 s (24 atoms, 15 k-points, bands at 26 k-points) to 57 s (48 atoms, 9 k-points, bands at 20 k-points) on 16 vCPUs (Intel Xeon), summing to 1.9 min.", "Our DFT code, r²SCAN single point with band energies (4 atoms, 108 k-points, bands at 1 k-point): 8 s on 4 vCPUs (Intel Xeon).", "Our DFT code, HSE06 single point with band energies (4 atoms, 108 k-points, bands at 2 k-points): 27 s on 16 vCPUs (Intel Xeon).", "Our DFT code, HSE06 single point, 3 runs (cell with vacuum): from 91 s (16 atoms, 6 k-points) to 14 min (32 atoms, 4 k-points) on 16 vCPUs (Intel Xeon), summing to 20 min.", "Together these used 8.1 vCPU-hours.", "These runs were for 3 cuts of its faces together."]}}